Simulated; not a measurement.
{"formula": "ZrTiAl", "space_group": "Cmcm", "property": "orbital make-up of the electronic states", "method": {"name": "r²SCAN, with Löwdin's projections of the states", "program": "our DFT code", "known_error": "In our tests on 61 crystals, our DFT code and VASP agreed within 0.05 eV on a centre and 1 point on a share nine times in ten, but another choice of orbitals often changes a share by 10 to 60% of itself, and typically moves a centre by 0.1 eV, or by 0.3 for an early metal's d and 0.7 for a metal's p."}, "notes": ["Our DFT code projects the states on free atoms' orbitals, made orthogonal by Löwdin's method, and our own script averages over energy, so counts and shares are approximate.", "A shell's centre is the mean energy of the middle 80% of its filled states, over all its element's atoms, and its marks are the means around their 10% and 90% points. Its count includes its share of the bonds, so a formally empty shell has one too.", "Energies are from the Fermi level, and states are counted down to −17 eV. A shell may have gaps between its marks, so its centre is a mean and needn't be a level. Weight in a distant band can pull a mark far out, and the centre too.", "Densities of states are of both spins, and are converged to about 5%, except beside narrow peaks and in dips. Those at the Fermi level are averaged over about 0.1 eV, so beside a steep edge they take in its tail.", "The rest of the states lies in shells that aren't named, such as most elements' outer s, or in no orbital, as between the atoms. Most metals' empty p shells aren't projected on, so their neighbours' counts and shares take in part of that weight."], "caution": "The crystal's structure or ground state is in some doubt; see the notes after the results.", "values": {"filled_shells": {"Zr 4d": {"electrons_per_atom": 3.2, "centre_eV": -1.57, "lower_mark_eV": -4.1, "upper_mark_eV": -0.4}, "Ti 3d": {"electrons_per_atom": 2.8, "centre_eV": -1.11, "lower_mark_eV": -2.9, "upper_mark_eV": -0.2}, "Al 3p": {"electrons_per_atom": 2.4, "centre_eV": -2.26, "lower_mark_eV": -4.7, "upper_mark_eV": -0.6}}, "states_at_the_fermi_level_per_eV_per_atom": 0.61, "mean_states_per_eV_per_atom_in_ranges_from_the_fermi_level": {"−1.5 to 0 eV": 1.09, "−0.3 to 0 eV": 0.81, "0 to 0.3 eV": 0.65, "0 to 1.5 eV": 0.79}, "shares_at_the_fermi_level_percent": {"Ti 3d": 50, "Zr 4d": 35, "Al 3p": 7, "the rest": 7}, "states_at_the_fermi_level_per_eV_per_atom_of_its_element": {"Zr 4d": 0.65, "Ti 3d": 0.91, "Al 3p": 0.13}}, "structure": {"cell": {"a": 3.174, "b": 14.792, "c": 4.766}, "sites": [["Zr", "4c", 0, 0.0686, 0.25], ["Ti", "4c", 0, 0.7344, 0.25], ["Al", "4c", 0, 0.3874, 0.25]], "relaxed_in": "r²SCAN", "starting_structure": "a calculated one from the Alexandria database"}, "ground_state": {"method": "r²SCAN", "program": "our DFT code", "energy_above_hull_meV_per_atom": 43, "magnetic_order": "antiferromagnetic"}, "notes_on_the_results": {"notes": ["Within 1.5 eV of the Fermi level the density of states, per eV and atom and averaged over about 0.1 eV, is highest (1.45) at −0.60 eV. It stays above half of that from −1.68 to −0.08 eV, which reaches beyond those 1.5 eV. Within 1.5 eV of the Fermi level it is lowest (0.59) at +0.35 eV.", "The remaining notes are on the crystal's structure and ground state.", "Another structure of this formula, one from Alexandria in space group P6_3/mmc, lies 8 meV per atom below the crystal.", "Only some starts reach its moments, and DFT often gives such a metal moments that the real one lacks, so this one's may not be real.", "In its magnetic order, a distortion strains the crystal by up to 0.3%, which is averaged out in the structure that is given."]}, "run_times": {"this_property": ["Our DFT code, r²SCAN single point with density of states (12 atoms, 245 k-points, 1,521-point k-mesh for the density of states, spin-polarised): 4.0 min on 16 vCPUs (AMD EPYC)."]}}